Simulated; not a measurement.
{"series": "W adatoms on Cu(100), with a solute in a quarter of its top layer", "what_changes": "the solute", "about": "These values are gathered from the members' own records, and the series may have further members that aren't given here. A pair of members is compared in the methods that have both. The methods disagree on it if two put it in opposite orders, each by more than any stated margin, and it's otherwise too close to tell if one is within that margin. Signs are counted likewise. A percentage is null where the mean size is within the margin. Agreement between methods doesn't show that they're right.", "quantities": [{"quantity": "barrier for hopping, in the easiest direction, in eV", "methods_and_checks": [{"for": ["none"], "about": "Plane-wave PAW in the DFT code. Sites and paths were searched on a learned potential that was corrected to each member's first method, and were converged in every semilocal one, while any hybrid's values are single points. A barrier for hopping is the highest saddle on the lowest route that was found from the adatom's lowest site to a copy of it, less that site's energy. On flat faces, mostly of metals, r²SCAN+rVV10's barriers have a median error of 26% against 87 measurements, which misses our mark of 20%."}, {"for": ["Mg", "Al", "Si", "Ni", "Zn", "Ga", "Mo", "Pd", "Ag", "Sn", "Pt"], "about": "Plane-wave PAW in the DFT code. Sites and paths were searched on a learned potential that was corrected to each member's first method, and were converged in every semilocal one, while any hybrid's values are single points. A barrier for hopping is the highest saddle on the lowest route that was found from the adatom's lowest site to a copy of it, less that site's energy. On flat faces, mostly of metals, r²SCAN+rVV10's barriers have a median error of 26% against 87 measurements, which misses our mark of 20%. No strained, capped, alloyed or partly covered metal was among them."}], "members": [{"member": "none", "note": "Its own record lists a doubt.", "r²SCAN+rVV10": 0.665, "PBEsol": 0.848, "RPBE": 0.662}, {"member": "Mg", "note": "Its own record lists a doubt, and the adatom is only metastable on the surface. A rearranged structure has an adsorption energy of -4.88 eV in r²SCAN+rVV10.", "r²SCAN+rVV10": 0.767, "PBEsol": 0.945, "RPBE": 0.687}, {"member": "Al", "note": "Its own record lists a doubt, and the adatom is only metastable on the surface. A rearranged structure has an adsorption energy of -4.94 eV in r²SCAN+rVV10.", "r²SCAN+rVV10": 0.735, "PBEsol": 0.974, "RPBE": 0.698}, {"member": "Si", "note": "Its own record lists a doubt, and the adatom is only metastable on the surface. A rearranged structure has an adsorption energy of -5.55 eV in r²SCAN+rVV10.", "r²SCAN+rVV10": 1.177, "PBEsol": 1.372}, {"member": "Ni", "note": "Its own record lists a doubt.", "r²SCAN+rVV10": 1.253, "PBEsol": 1.422, "RPBE": 1.25}, {"member": "Zn", "note": "Its own record lists a doubt, and the adatom is only metastable on the surface. A rearranged structure has an adsorption energy of -4.93 eV in r²SCAN+rVV10.", "r²SCAN+rVV10": 0.741, "PBEsol": 0.954, "RPBE": 0.738}, {"member": "Ga", "note": "Its own record lists a doubt, and the adatom is only metastable on the surface. A rearranged structure has an adsorption energy of -4.99 eV in r²SCAN+rVV10.", "r²SCAN+rVV10": 0.692, "PBEsol": 0.925, "RPBE": 0.685}, {"member": "Mo", "note": "Its own record lists a doubt, and the adatom is only metastable on the surface.", "PBEsol": 0.824, "r²SCAN+rVV10": 0.726, "RPBE": 0.828}, {"member": "Pd", "note": "Its own record lists a doubt.", "r²SCAN+rVV10": 0.73, "PBEsol": 0.973, "RPBE": 0.73}, {"member": "Ag", "note": "Its own record lists a doubt, and the adatom is only metastable on the surface. A rearranged structure has an adsorption energy of -5.00 eV in r²SCAN+rVV10.", "r²SCAN+rVV10": 0.624, "PBEsol": 0.784, "RPBE": 0.617}, {"member": "Sn", "note": "Its own record lists a doubt, and the adatom is only metastable on the surface. A rearranged structure has an adsorption energy of -5.57 eV in r²SCAN+rVV10.", "RPBE": 0.378}, {"member": "Pt", "note": "Its own record lists a doubt, and the adatom is only metastable on the surface. A rearranged structure has an adsorption energy of -5.53 eV in r²SCAN+rVV10.", "r²SCAN+rVV10": 0.763, "PBEsol": 0.961, "RPBE": 0.746}], "agreement": {"margin": 0.02, "all methods": {"on_each_member's_sign": {"agree": 11, "disagree": 0}, "on_each_pair's_order": {"agree": 36, "disagree": 10, "too_close_to_tell": 9}}, "PBEsol against r²SCAN+rVV10": {"on_each_member's_sign": {"agree": 11, "disagree": 0}, "on_each_pair's_order": {"agree": 39, "disagree": 4, "too_close_to_tell": 12}, "mean_difference": 0.192, "mean_absolute_difference_as_percent_of_the_mean_size": 23.8, "mean_absolute_difference_in_changes_between_members_as_percent_of_their_mean_size": 24.0}, "RPBE against r²SCAN+rVV10": {"on_each_member's_sign": {"agree": 10, "disagree": 0}, "on_each_pair's_order": {"agree": 29, "disagree": 4, "too_close_to_tell": 12}, "mean_difference": -0.0055, "mean_absolute_difference_as_percent_of_the_mean_size": 3.4, "mean_absolute_difference_in_changes_between_members_as_percent_of_their_mean_size": 29.2}}}, {"quantity": "barrier for exchange with a surface atom, in eV", "methods_and_checks": [{"for": ["none"], "about": "Plane-wave PAW in the DFT code. Sites and paths were searched on a learned potential that was corrected to each member's first method, and were converged in every semilocal one, while any hybrid's values are single points. In an exchange the adatom takes a surface atom's place, and that atom becomes the adatom. On flat faces, mostly of metals, r²SCAN+rVV10's barriers have a median error of 26% against 87 measurements, which misses our mark of 20%."}, {"for": ["Mg", "Si", "Zn", "Ga", "Ru", "Pt"], "about": "Plane-wave PAW in the DFT code. Sites and paths were searched on a learned potential that was corrected to each member's first method, and were converged in every semilocal one, while any hybrid's values are single points. In an exchange the adatom takes a surface atom's place, and that atom becomes the adatom. On flat faces, mostly of metals, r²SCAN+rVV10's barriers have a median error of 26% against 87 measurements, which misses our mark of 20%. No strained, capped, alloyed or partly covered metal was among them."}], "members": [{"member": "none", "note": "Its own record lists a doubt.", "r²SCAN+rVV10": 0.7, "PBEsol": 0.527, "RPBE": 0.501}, {"member": "Mg", "note": "Its own record lists a doubt, and the adatom is only metastable on the surface. A rearranged structure has an adsorption energy of -4.88 eV in r²SCAN+rVV10.", "r²SCAN+rVV10": 0.563, "PBEsol": 0.387, "RPBE": 0.402}, {"member": "Si", "note": "Its own record lists a doubt, and the adatom is only metastable on the surface. A rearranged structure has an adsorption energy of -5.55 eV in r²SCAN+rVV10.", "r²SCAN+rVV10": 0.061, "PBEsol": 0.03}, {"member": "Zn", "note": "Its own record lists a doubt, and the adatom is only metastable on the surface. A rearranged structure has an adsorption energy of -4.93 eV in r²SCAN+rVV10.", "r²SCAN+rVV10": 0.545, "PBEsol": 0.404, "RPBE": 0.375}, {"member": "Ga", "note": "Its own record lists a doubt, and the adatom is only metastable on the surface. A rearranged structure has an adsorption energy of -4.99 eV in r²SCAN+rVV10.", "r²SCAN+rVV10": 0.359, "PBEsol": 0.298, "RPBE": 0.25}, {"member": "Ru", "note": "Its own record lists a doubt, and the adatom is only metastable on the surface. A rearranged structure has an adsorption energy of -8.28 eV in PBEsol.", "PBEsol": 0.347, "r²SCAN+rVV10": 0.345, "RPBE": 0.307}, {"member": "Pt", "note": "Its own record lists a doubt, and the adatom is only metastable on the surface. A rearranged structure has an adsorption energy of -5.53 eV in r²SCAN+rVV10.", "RPBE": 0.392}], "agreement": {"margin": 0.02, "all methods": {"on_each_member's_sign": {"agree": 6, "disagree": 0}, "on_each_pair's_order": {"agree": 13, "disagree": 0, "too_close_to_tell": 2}}, "PBEsol against r²SCAN+rVV10": {"on_each_member's_sign": {"agree": 6, "disagree": 0}, "on_each_pair's_order": {"agree": 13, "disagree": 0, "too_close_to_tell": 2}, "mean_difference": -0.0967, "mean_absolute_difference_as_percent_of_the_mean_size": 22.7, "mean_absolute_difference_in_changes_between_members_as_percent_of_their_mean_size": 34.6}, "RPBE against r²SCAN+rVV10": {"on_each_member's_sign": {"agree": 5, "disagree": 0}, "on_each_pair's_order": {"agree": 8, "disagree": 0, "too_close_to_tell": 2}, "mean_difference": -0.135, "mean_absolute_difference_as_percent_of_the_mean_size": 27.0, "mean_absolute_difference_in_changes_between_members_as_percent_of_their_mean_size": 41.9}}}, {"quantity": "adsorption energy, in eV", "methods_and_checks": ["Plane-wave PAW in the DFT code. Sites and paths were searched on a learned potential that was corrected to each member's first method, and were converged in every semilocal one, while any hybrid's values are single points. An adsorption energy is from the clean slab and the free atom, and is negative where the atom binds. Against 26 measured adsorption energies of metal atoms, nearly all on metals, r²SCAN+rVV10's median error is 26% (0.53 eV; always guessing the measured median gives 15%), and it binds too strongly in 21. That misses our mark of 10%."], "members": [{"member": "none", "note": "Its own record lists a doubt.", "r²SCAN+rVV10": -3.526, "PBEsol": -4.151, "RPBE": -2.975}, {"member": "Mg", "note": "Its own record lists a doubt, and the adatom is only metastable on the surface. A rearranged structure has an adsorption energy of -4.88 eV in r²SCAN+rVV10.", "r²SCAN+rVV10": -3.394, "PBEsol": -3.951, "RPBE": -2.937}, {"member": "Al", "note": "Its own record lists a doubt, and the adatom is only metastable on the surface. A rearranged structure has an adsorption energy of -4.94 eV in r²SCAN+rVV10.", "r²SCAN+rVV10": -3.55, "PBEsol": -4.224, "RPBE": -3.153}, {"member": "Si", "note": "Its own record lists a doubt, and the adatom is only metastable on the surface. A rearranged structure has an adsorption energy of -5.55 eV in r²SCAN+rVV10.", "r²SCAN+rVV10": -3.704, "PBEsol": -4.527}, {"member": "Ti", "note": "Its own record lists a doubt, and the adatom is only metastable on the surface.", "PBEsol": -5.744, "r²SCAN+rVV10": -4.666, "RPBE": -4.396}, {"member": "Cr", "note": "Its own record lists a doubt, and the adatom is only metastable on the surface.", "PBEsol": -5.756, "r²SCAN+rVV10": -4.306, "RPBE": -4.131}, {"member": "Mn", "note": "Its own record lists a doubt, and the adatom is only metastable on the surface.", "PBEsol": -5.495, "r²SCAN+rVV10": -4.081, "RPBE": -3.937}, {"member": "Co", "note": "Its own record lists a doubt, and the adatom is only metastable on the surface. A rearranged structure has an adsorption energy of -7.02 eV in PBEsol.", "PBEsol": -5.696, "r²SCAN+rVV10": -4.026, "RPBE": -4.087}, {"member": "Ni", "note": "Its own record lists a doubt.", "r²SCAN+rVV10": -4.15, "PBEsol": -4.911, "RPBE": -3.598}, {"member": "Zn", "note": "Its own record lists a doubt, and the adatom is only metastable on the surface. A rearranged structure has an adsorption energy of -4.93 eV in r²SCAN+rVV10.", "r²SCAN+rVV10": -3.39, "PBEsol": -3.992, "RPBE": -2.895}, {"member": "Ga", "note": "Its own record lists a doubt, and the adatom is only metastable on the surface. A rearranged structure has an adsorption energy of -4.99 eV in r²SCAN+rVV10.", "r²SCAN+rVV10": -3.46, "PBEsol": -4.142, "RPBE": -3.029}, {"member": "Ge", "note": "Its own record lists a doubt, and the adatom is only metastable on the surface. A rearranged structure has an adsorption energy of -5.88 eV in r²SCAN+rVV10.", "r²SCAN+rVV10": -3.336, "PBEsol": -4.03, "RPBE": -2.915}, {"member": "Mo", "note": "Its own record lists a doubt, and the adatom is only metastable on the surface.", "PBEsol": -6.8, "r²SCAN+rVV10": -5.562, "RPBE": -5.362}, {"member": "Ru", "note": "Its own record lists a doubt, and the adatom is only metastable on the surface. A rearranged structure has an adsorption energy of -8.28 eV in PBEsol.", "PBEsol": -6.466, "r²SCAN+rVV10": -5.502, "RPBE": -5.132}, {"member": "Pd", "note": "Its own record lists a doubt.", "r²SCAN+rVV10": -3.645, "PBEsol": -4.366, "RPBE": -3.128}, {"member": "Ag", "note": "Its own record lists a doubt, and the adatom is only metastable on the surface. A rearranged structure has an adsorption energy of -5.00 eV in r²SCAN+rVV10.", "r²SCAN+rVV10": -3.278, "PBEsol": -3.835, "RPBE": -2.715}, {"member": "Sn", "note": "Its own record lists a doubt, and the adatom is only metastable on the surface. A rearranged structure has an adsorption energy of -5.57 eV in r²SCAN+rVV10.", "r²SCAN+rVV10": -3.141, "RPBE": -2.67}, {"member": "Ta", "note": "Its own record lists a doubt, and the adatom is only metastable on the surface. A rearranged structure has an adsorption energy of -7.11 eV in r²SCAN+rVV10. In r²SCAN+rVV10, PBEsol and RPBE its slab has a lower, reconstructed top layer, from which any adsorption energy counts.", "r²SCAN+rVV10": -5.48, "PBEsol": -6.325, "RPBE": -5.097}, {"member": "W", "note": "Its own record lists a doubt, and the adatom is only metastable on the surface. A rearranged structure has an adsorption energy of -8.49 eV in PBEsol. In PBEsol, r²SCAN+rVV10 and RPBE its slab has a lower, reconstructed top layer, from which any adsorption energy counts.", "PBEsol": -7.072, "r²SCAN+rVV10": -6.082, "RPBE": -5.717}, {"member": "Ir", "note": "Its own record lists a doubt, and the adatom is only metastable on the surface. A rearranged structure has an adsorption energy of -6.86 eV in r²SCAN+rVV10. In r²SCAN+rVV10, PBEsol and RPBE its slab has a lower, reconstructed top layer, from which any adsorption energy counts.", "r²SCAN+rVV10": -5.104, "PBEsol": -5.945, "RPBE": -4.687}, {"member": "Pt", "note": "Its own record lists a doubt, and the adatom is only metastable on the surface. A rearranged structure has an adsorption energy of -5.53 eV in r²SCAN+rVV10.", "r²SCAN+rVV10": -4.054, "PBEsol": -4.799, "RPBE": -3.535}, {"member": "Bi", "note": "Its own record lists a doubt, and the adatom is only metastable on the surface. A rearranged structure has an adsorption energy of -6.21 eV in r²SCAN+rVV10.", "r²SCAN+rVV10": -3.009, "PBEsol": -3.741, "RPBE": -2.796}], "agreement": {"margin": 0.02, "all methods": {"on_each_member's_sign": {"agree": 22, "disagree": 0}, "on_each_pair's_order": {"agree": 218, "disagree": 11, "too_close_to_tell": 1}}, "PBEsol against r²SCAN+rVV10": {"on_each_member's_sign": {"agree": 21, "disagree": 0}, "on_each_pair's_order": {"agree": 201, "disagree": 6, "too_close_to_tell": 3}, "mean_difference": -0.889, "mean_absolute_difference_as_percent_of_the_mean_size": 21.4, "mean_absolute_difference_in_changes_between_members_as_percent_of_their_mean_size": 33.8}, "RPBE against r²SCAN+rVV10": {"on_each_member's_sign": {"agree": 21, "disagree": 0}, "on_each_pair's_order": {"agree": 200, "disagree": 8, "too_close_to_tell": 2}, "mean_difference": 0.374, "mean_absolute_difference_as_percent_of_the_mean_size": 9.2, "mean_absolute_difference_in_changes_between_members_as_percent_of_their_mean_size": 17.4}}}]}